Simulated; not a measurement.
{"formula": "K4PaNp3S8", "space_group": "R-3m", "property": "Mössbauer parameters", "of": {"nucleus": "237Np"}, "method": {"name": "r²SCAN+rVV10", "program": "dft", "known_error": "In our tests its isomer shifts missed 6 measured ones by 6 mm/s on average, of a range of 92."}, "notes": ["The parameters are for atoms at rest. They are calculated with harder PAW data than usual. Velocities are for the γ ray of 59.54 keV. The coupling is eQVzz, for the ground level's tabulated quadrupole moment Q of +3886 mb (Stone, IAEA, INDC(NDS)-0833, 2021).", "The isomer shift is against NpAl₂, from the density at the nucleus by a straight line that is fitted to the measured shifts of 6 sites. So few sites, of which only one is in a metal, make the known error itself unsure. The one of Np(VI) was missed by 16 mm/s when it was left out of the fit. We haven't compared this nucleus's calculated couplings with measured ones.", "Spin–orbit coupling is left out, which can move the gradients at and beside Pa and Np. In our tests it moved some heavy elements' by next to nothing, and Bi's in Bi₂Se₃ by over half.", "The gradients are those of the magnetic state, whose order, uneven filling of the orbitals or slight distortion can give a site a gradient or an asymmetry that the structure's symmetry forbids.", "The remaining notes are on the crystal's structure and ground state.", "Few compounds of Pa have been made, so a missing competing phase is likelier than usual.", "A partly filled 5f shell has several states in r²SCAN, and a calculation can end in one that is up to 0.1 eV per atom above the lowest, with another gap and another ranking of the magnetic orders.", "The ground state's moments on protactinium and neptunium are the spins alone, without the orbital moments that spin–orbit coupling brings. The real moments on protactinium and neptunium, and their order, may be quite different, or they may vanish.", "r²SCAN+rVV10 can give a metal moments that are too large, or that the real one lacks, and can choose the wrong order."], "caution": "The crystal's structure or ground state is in some doubt; see the notes after the results.", "structure": {"cell": {"a": 8.185, "c": 21.942}, "sites": [["K", "3a", 0, 0, 0], ["K", "9e", 0.5, 0, 0], ["Pa", "3b", 0, 0, 0.5], ["Np", "9d", 0.5, 0, 0.5], ["S", "6c", 0, 0, 0.2369], ["S", "18h", 0.1634, 0.8366, 0.5698]], "relaxed_in": "r²SCAN+rVV10", "starting_structure": "a calculated one from the Alexandria database"}, "values": {"sites": {"Np": {"isomer_shift_mm_per_s": 22, "quadrupole_coupling_mm_per_s": null}}}, "ground_state": {"method": "r²SCAN+rVV10", "program": "dft", "energy_above_hull_meV_per_atom": 17, "magnetic_order": "ferromagnetic", "kind_of_order_is_decided_in_this_method": false}, "notes_on_the_results": {"notes": ["At Np the calculation gives a quadrupole coupling eQVzz of +23.66 mm/s, from Vzz = +12.1 at 70° to its shortest bond (to S) and η = 0.10, with Vzz in 10²¹ V/m².", "No quadrupole coupling is given as a value, since the f shell may be partly filled, and this calculation can't be relied on for which of its orbitals are filled.", "No hyperfine field is given, since at Np it usually comes mostly from the 5f electrons' orbital moment, which needs spin–orbit coupling.", "The remaining notes are on the crystal's structure and ground state.", "The magnetic order is undecided, since the lowest states are too close to rank with confidence.", "The ground state's Fermi level lies about 0.3 eV above a gap of about 0.5 eV, with 2 electrons between them for every 16 atoms. r²SCAN puts the filled 5f levels of protactinium and neptunium too high and the empty ones too low, which can close a gap, and then makes its magnetic order unreliable.", "Spin–orbit coupling takes the ground state's density of states at the Fermi level from 0.28 to 0.45 per eV per atom."]}, "run_times": {"this_property": ["r²SCAN+rVV10 single point with electric field gradients, 2 runs (16 atoms, spin-polarised, 800 eV cutoff): 5.0 min (6×6×6 k-mesh) and 8.4 min (448 k-points) on 16 vCPUs (Intel Xeon)."]}}